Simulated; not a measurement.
{"formula": "Ba6BiP3", "space_group": "P2_1/m", "property": "refractive index and optical absorption", "method": {"name": "r²SCAN with spin–orbit coupling, by independent particles, with the shift that would give HSE06's gap without the coupling, and without excitons, local fields or phonons", "program": "dft", "known_error": "In our tests it missed 15 measured gaps of compounds of Tl, Pb or Bi by 0.4 eV on average, mostly too low, and eight refractive indices were 4% too high."}, "notes": ["Each transition is smeared by 0.1 eV, which limits how well an onset is placed.", "The remaining notes are on the crystal's structure and ground state.", "Without spin–orbit coupling, the gap in r²SCAN+rVV10 of a compound of Pb, Bi or Po can be far wider than the real one, as it is in PbTe and Bi₂Te₃.", "With spin–orbit coupling a gap in r²SCAN+rVV10 is usually too narrow, so it needn't be nearer the real one than the gap without."], "caution": "Some of these results are doubtful; see the notes after them.", "structure": {"cell": {"a": 12.933, "b": 4.862, "c": 13.396, "beta": 107.54}, "sites": [["Ba", "2e", 0.0304, 0.25, 0.3985], ["Ba", "2e", 0.1053, 0.25, 0.9461], ["Ba", "2e", 0.377, 0.25, 0.5454], ["Ba", "2e", 0.5799, 0.25, 0.9125], ["Ba", "2e", 0.7031, 0.25, 0.2414], ["Ba", "2e", 0.7829, 0.25, 0.7282], ["Bi", "2e", 0.4377, 0.25, 0.2985], ["P", "2e", 0.0415, 0.25, 0.1688], ["P", "2e", 0.3374, 0.25, 0.911], ["P", "2e", 0.8169, 0.25, 0.4945]], "relaxed_in": "r²SCAN+rVV10", "starting_structure": "a calculated one from the Alexandria database"}, "values": {"refractive_index_at_long_wavelengths": 2.86, "electronic_permittivity": 8.19, "refractive_index_at_589_nm": 3.3, "refractive_index_at_589_nm_by_polarisation": {"at 46° from c": 3.22, "along b": 3.18, "at 29° from a": 3.52}, "birefringence_at_long_wavelengths": 0.064, "birefringence_at_589_nm": 0.34, "abbe_number": null, "onset_of_direct_absorption_at_1_per_μm_eV": 0.9, "onset_above_band_gap_eV": 0.1, "onset_of_direct_absorption_at_10_per_μm_eV": 1.92, "direct_absorption_at_589_nm_per_μm": 13, "efficiency_of_an_ideal_solar_cell_0.5_μm_thick_by_direct_absorption_percent": 24.3}, "ground_state": {"method": "r²SCAN+rVV10", "program": "dft", "energy_above_hull_meV_per_atom": 18, "magnetic_order": "none"}, "notes_on_the_results": {"notes": ["Every transition is moved up by 0.25 eV, which without the coupling would make the least direct gap 0.97 eV, as in HSE06. The coupling narrows r²SCAN's least direct gap by 0.16 eV, to 0.56 eV, which the shift makes 0.80 eV. It narrows r²SCAN's band gap by 0.16 eV, and the same change turns the 0.97 eV in HSE06 into 0.80 eV.", "Some polarisation reaches 1 per μm at 0.80 eV, and at 1.36 eV all of them do, a spread of 0.55 eV. The first polarisation lies along b and the last at 35° from a, 90° apart.", "Up to 8 eV, the mean ε₂, smoothed, has a peak of 9.7 at 3.0 eV.", "Light of 589 nm lies above the direct gap, so the index there is the real part of a complex one, which we haven't tested and which can change fast with the wavelength. The mean index rises by 0.0965 from 656 to 486 nm, for an Abbe number of 23.9, which doesn't count, since the crystal absorbs at or near those wavelengths.", "Sunlight (AM1.5G) offers 54.2 mA/cm² above the band gap of 0.80 eV, of which a film 500 nm thick on a mirror, with no reflection at its front, absorbs 50.6. With only the radiative loss of a perfect absorber with that gap, a film's efficiency would be 24.3%.", "Without the coupling, by the same functional and shift, absorption would reach 1 per μm at 1.10 eV, which is 0.13 eV above its band gap of 0.97 eV; the spread between polarisations would be 0.77 eV; at 589 nm the absorption would be 11 per μm and the index 3.41; a film's efficiency would be 27.6%."]}, "run_times": {"this_property": ["r²SCAN single point (20 atoms, 16 k-points): 22 s on 4 vCPUs (AMD EPYC).", "r²SCAN single point (20 atoms, 48 k-points): 14 s on 16 vCPUs (AMD EPYC).", "r²SCAN single point with band energies, 2 runs (20 atoms, 36 k-points): 16 s (bands at 5 k-points) and 29 s (bands at 71 k-points) on 16 vCPUs (AMD EPYC).", "HSE06 single point with band energies (20 atoms, 15 k-points, bands at 8 k-points): 36 s on 32 vCPUs (AMD EPYC).", "r²SCAN+SOC single point with band energies (20 atoms, 24 k-points, with a search for the band edges over many further k-points): 45 s on 16 vCPUs (AMD EPYC).", "r²SCAN+SOC ground state and band symmetries (20 atoms, 24 k-points): 5.5 min on 16 vCPUs (AMD EPYC).", "r²SCAN+SOC single point with independent-particle optics (20 atoms, 30 k-points, 240-point k-mesh for the optics, 388 empty bands): 76 min on 32 vCPUs (AMD EPYC).", "r²SCAN single point with independent-particle optics, 2 runs (20 atoms, 194 empty bands): 4.5 min (30 k-points, 240-point k-mesh for the optics) and 24 min (48 k-points) on 16 vCPUs (AMD EPYC).", "Together these used 50 vCPU-hours."]}}